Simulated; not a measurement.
{"material": "amorphous SiO₂/largely crystalline HfO₂ with an oxide layer of Ba, at 10.9×10¹⁴ cations/cm²", "family": "thinner and thicker dipole layers between amorphous silica and largely crystalline hafnia", "design": {"dopant": "Ba", "codopant": null, "share": 50, "cations": 12}, "added_cations_1e14_per_cm2": {"Ba": 10.88}, "method": "Learned potentials made this structure. NEP89 quenched the two films, and PET-MAD relaxed them, and then, with every mass set to 25 u, melted the middle of the stack at 5000 K, held it at 3200 K for 4.5 ps, cooled it to 1400 K in 9 ps and then to 100 K, and relaxed it. r²SCAN at 500 eV (PAW, Γ point, dipole correction) then relaxed it for up to 12 steps, towards 0.12 eV/Å. Atoms tagged 0 stayed where the potentials put them, and those tagged 2 moved as one body. The undoped stacks' and crystalline oxides' values were calculated beforehand in the DFT code, with the same PAW files. A threshold shift is the vacuum step of a blank, which is the same stack with a layer of HfO₂, less this stack's. The blank's layer has as many cations as this one. What HSE06 adds to the blank is taken from a blank with eight. No cell was tested for whether bonds still join the silica to the hafnia.", "check_against_measurements": "At this dose the method failed its check. With La, Al and Y, mean shifts from the blank were 0.37 V off, where predicting no shift gives 0.29, though the three came out in the measured order. From the stack with no layer, which wasn't the check's zero, they were 0.20 V off. The measured values were interpolated or scaled from other doses, and the other elements and quantities are unchecked at this one. No measured shift was compared for Ba.", "limits": "There is no silicon channel, gate metal or fixed charge, and the layer was put at the interface by hand. The potentials have no explicit long-range electrostatics. PET-MAD's energies favour large dipoles more than r²SCAN's do, so it probably exaggerates differences between layers. The slab's free faces can set its gap. The melt's height is fixed by an assumed volume for each oxide, which the added thickness mostly repeats.", "note": "This is one small glass. Its step scatters from glass to glass by 0.6 to 1.2 V, depending on the layer, so only the mean of many is a prediction. A state's shares are as the DFT code divides it among the atoms, and another division would give other shares.", "zero_of_the_shifts": "The blank only adds HfO₂ to HfO₂, which should shift nothing, yet its vacuum step lies 0.41 ± 0.05 V from that of the stack with no layer, for an unknown cause. So the zero of these shifts is unsure by about that much, and those from the blank were mostly more negative than the measured ones.", "threshold_shift_of_all_cells_V": {"mean": -1.905, "standard_error": 0.092, "cells": 128, "mean_from_the_stack_with_no_layer": -1.495}, "r2SCAN": {"vacuum_step_hafnia_less_silica_eV": 0.544, "slab_gap_eV": 3.081, "highest_filled_state_shares": {"Si": 0.0, "O": 0.93, "Hf": 0.03, "Ba": 0.05}, "lowest_empty_state_shares": {"Si": 0.13, "O": 0.6, "Hf": 0.0, "Ba": 0.27}, "threshold_shift_V": -2.457, "largest_force_left_eV_per_angstrom": 0.078, "dopants": {"Ba": {"effective_coordination_number": 5.33, "oxygen_bond_angstrom": 2.688, "share_of_its_oxygens_on_Si": 0.56, "share_of_its_oxygens_on_Hf": 0.46}}, "Si_O_Si_bridges": 41, "oxygens_on_one_Si": 14, "O_O_bonds": 0}, "structure_from_the_learned_potentials": {"cell_angstrom": [10.5, 10.5, 31.0], "elements": "Si O Si O O O O O O Si O O O O Si Si O Si O Si O O O O Si O Si Si O O Si O O Si Si Si O O O Si O Si O O O Si Si Si Si O O O O O O O O O O O Si Si O O Si O O Si O O O O O O O Hf Hf O O Hf O O O Hf O O Hf O Hf O O Hf O Hf O O Hf Hf O O Hf O O Hf O O O O Hf Hf Hf O O O O O Hf O Hf O O O O O O O O Hf Hf O O O Hf Hf Hf O O O O O O Hf Hf O Ba O O O O O Ba O O O Ba O Ba Ba Ba O Ba Ba Ba Ba Ba O O Ba", "tags": "000101000011010100011110011110011111011001010010000110010001110111100011112121111121212121212111112212112121222211122122222112111221221212221222111111111111111111111111", "positions_angstrom": [[9.522, 5.212, 6.256], [1.116, 10.161, 7.466], [8.882, 2.516, 6.249], [1.675, 0.831, 12.221], [2.77, 6.05, 5.423], [7.334, 0.619, 12.697], [8.828, 3.955, 5.472], [6.67, 3.954, 8.822], [2.35, 8.626, 5.541], [1.227, 9.735, 5.877], [1.7, 1.542, 17.363], [6.249, 10.048, 10.529], [7.623, 1.512, 5.982], [4.412, 8.233, 9.929], [9.323, 7.994, 6.196], [3.376, 4.436, 9.005], [2.025, 3.406, 5.161], [4.542, 7.228, 8.706], [2.175, 1.933, 7.212], [2.992, 0.731, 11.257], [8.535, 1.026, 10.391], [0.144, 1.318, 8.95], [3.806, 2.068, 11.531], [5.944, 7.46, 7.888], [6.15, 8.318, 6.508], [3.869, 9.941, 11.728], [10.337, 6.955, 11.472], [10.028, 7.92, 9.31], [2.598, 0.659, 9.655], [8.635, 5.38, 7.624], [1.447, 2.0, 5.754], [6.311, 2.193, 10.697], [8.826, 8.762, 16.392], [1.307, 0.333, 16.378], [7.084, 0.817, 11.149], [4.16, 2.863, 12.949], [1.71, 0.561, 5.034], [4.274, 3.117, 9.193], [1.884, 0.642, 14.832], [3.375, 7.465, 5.992], [9.518, 6.581, 5.413], [8.729, 10.34, 16.678], [7.717, 8.217, 6.088], [4.42, 5.738, 9.358], [3.365, 7.484, 7.617], [2.111, 4.739, 6.137], [1.522, 1.736, 13.666], [8.258, 4.146, 8.599], [6.875, 0.624, 7.148], [3.033, 4.495, 7.433], [9.944, 7.774, 7.702], [7.605, 0.493, 15.707], [0.246, 5.525, 12.011], [5.924, 9.937, 6.6], [8.842, 2.826, 7.847], [9.867, 9.481, 9.631], [4.935, 7.755, 5.536], [0.576, 4.932, 6.636], [10.242, 9.147, 5.507], [0.846, 7.377, 10.128], [9.274, 0.366, 9.107], [5.789, 2.662, 9.236], [5.98, 1.523, 8.14], [9.0, 7.15, 10.394], [5.126, 9.039, 11.151], [8.759, 4.356, 10.082], [10.388, 8.036, 12.615], [1.67, 0.915, 8.364], [10.326, 1.927, 5.877], [8.086, 10.448, 7.993], [2.211, 4.484, 10.056], [5.619, 8.008, 12.249], [9.602, 9.314, 20.744], [1.392, 5.071, 18.224], [1.434, 4.76, 25.962], [10.363, 7.825, 21.784], [8.439, 6.205, 24.432], [5.04, 5.266, 18.482], [6.948, 9.445, 20.781], [1.436, 5.195, 20.224], [3.149, 6.624, 20.188], [1.439, 3.789, 21.812], [6.682, 2.37, 23.956], [10.233, 2.705, 21.804], [1.428, 2.317, 25.899], [5.87, 6.957, 16.449], [3.183, 3.613, 25.538], [1.445, 6.406, 22.303], [6.684, 3.62, 25.542], [6.516, 6.701, 20.359], [4.937, 10.011, 25.958], [3.148, 2.558, 21.776], [10.181, 7.612, 23.941], [3.104, 7.686, 21.888], [10.02, 1.604, 20.106], [8.423, 6.775, 22.173], [8.439, 0.362, 20.37], [5.079, 0.067, 20.508], [6.687, 10.34, 24.145], [8.44, 10.017, 25.956], [6.678, 2.718, 21.846], [3.187, 5.084, 24.146], [8.458, 3.825, 22.091], [6.463, 7.866, 21.903], [10.184, 10.339, 24.135], [8.143, 5.719, 18.533], [3.182, 2.362, 23.95], [8.407, 1.216, 22.252], [4.937, 0.954, 24.436], [10.187, 8.866, 25.524], [1.435, 0.951, 24.424], [10.176, 2.366, 23.945], [1.603, 8.899, 21.621], [6.727, 4.148, 20.331], [10.063, 4.165, 20.177], [8.435, 2.324, 25.908], [4.937, 6.202, 24.435], [4.999, 1.898, 13.898], [3.188, 8.865, 25.528], [6.697, 7.618, 23.95], [3.191, 7.611, 23.946], [3.189, 10.336, 24.138], [4.931, 4.763, 25.966], [4.905, 3.726, 22.03], [4.667, 8.976, 21.767], [1.437, 7.569, 25.894], [4.99, 1.2, 22.341], [4.934, 5.184, 20.498], [8.399, 5.352, 20.524], [8.447, 7.574, 25.907], [6.686, 5.09, 24.153], [1.429, 1.329, 22.288], [8.435, 0.958, 24.43], [1.436, 6.197, 24.428], [6.632, 5.245, 17.081], [4.93, 2.32, 25.912], [3.238, 4.005, 20.167], [4.942, 7.57, 25.905], [8.436, 4.768, 25.963], [10.186, 5.084, 24.142], [4.902, 6.444, 22.316], [6.692, 8.867, 25.534], [10.182, 3.614, 25.534], [1.438, 10.011, 25.949], [10.006, 3.074, 17.837], [10.153, 0.54, 16.192], [4.751, 4.324, 12.589], [6.613, 1.445, 20.2], [10.344, 6.672, 20.178], [3.494, 1.324, 20.188], [5.568, 10.024, 14.438], [1.686, 9.362, 16.88], [8.407, 4.759, 16.09], [8.494, 0.155, 18.259], [3.547, 7.375, 17.698], [4.676, 9.502, 18.874], [6.974, 8.324, 18.343], [9.584, 10.084, 13.578], [1.434, 10.41, 19.624], [2.581, 2.987, 13.566], [10.037, 6.589, 16.986], [7.415, 2.896, 14.604], [0.176, 3.199, 11.101], [2.826, 6.059, 11.966], [3.852, 2.96, 17.834], [10.497, 2.167, 13.636], [5.82, 3.631, 16.35], [6.769, 5.658, 11.205]]}, "structure_after_r2SCAN": {"cell_angstrom": [10.5, 10.5, 31.0], "elements": "Si O Si O O O O O O Si O O O O Si Si O Si O Si O O O O Si O Si Si O O Si O O Si Si Si O O O Si O Si O O O Si Si Si Si O O O O O O O O O O O Si Si O O Si O O Si O O O O O O O Hf Hf O O Hf O O O Hf O O Hf O Hf O O Hf O Hf O O Hf Hf O O Hf O O Hf O O O O Hf Hf Hf O O O O O Hf O Hf O O O O O O O O Hf Hf O O O Hf Hf Hf O O O O O O Hf Hf O Ba O O O O O Ba O O O Ba O Ba Ba Ba O Ba Ba Ba Ba Ba O O Ba", "tags": "000101000011010100011110011110011111011001010010000110010001110111100011112121111121212121212111112212112121222211122122222112111221221212221222111111111111111111111111", "positions_angstrom": [[9.522, 5.212, 6.256], [1.116, 10.161, 7.466], [8.882, 2.516, 6.249], [1.681, 0.887, 12.275], [2.77, 6.05, 5.423], [7.343, 0.685, 12.739], [8.828, 3.955, 5.472], [6.67, 3.954, 8.822], [2.35, 8.626, 5.541], [1.227, 9.735, 5.877], [1.314, 2.356, 17.28], [6.238, 10.052, 10.61], [7.623, 1.512, 5.982], [4.399, 8.313, 9.852], [9.323, 7.994, 6.196], [3.41, 4.468, 9.006], [2.025, 3.406, 5.161], [4.542, 7.228, 8.706], [2.175, 1.933, 7.212], [2.966, 0.741, 11.282], [8.513, 1.032, 10.389], [0.134, 1.327, 8.923], [3.811, 2.069, 11.502], [5.944, 7.46, 7.888], [6.15, 8.318, 6.508], [3.816, 9.931, 11.724], [10.354, 7.058, 11.507], [10.039, 7.944, 9.314], [2.567, 0.665, 9.672], [8.635, 5.38, 7.624], [1.447, 2.0, 5.754], [6.3, 2.196, 10.699], [8.342, 9.655, 16.08], [0.869, 1.083, 16.414], [7.079, 0.84, 11.194], [4.11, 2.915, 12.896], [1.71, 0.561, 5.034], [4.277, 3.128, 9.174], [1.608, 1.077, 14.911], [3.375, 7.465, 5.992], [9.518, 6.581, 5.413], [8.359, 11.182, 16.648], [7.717, 8.217, 6.088], [4.467, 5.747, 9.346], [3.365, 7.484, 7.617], [2.111, 4.739, 6.137], [1.42, 1.982, 13.571], [8.258, 4.146, 8.599], [6.875, 0.624, 7.148], [3.033, 4.495, 7.433], [9.944, 7.774, 7.702], [7.08, 1.416, 16.013], [0.278, 5.632, 12.046], [5.924, 9.937, 6.6], [8.842, 2.826, 7.847], [9.876, 9.506, 9.609], [4.935, 7.755, 5.536], [0.576, 4.932, 6.636], [10.242, 9.147, 5.507], [0.86, 7.45, 10.143], [9.262, 0.384, 9.116], [5.789, 2.667, 9.242], [5.98, 1.523, 8.14], [9.019, 7.186, 10.4], [5.076, 9.039, 11.15], [8.753, 4.39, 10.071], [10.336, 8.18, 12.613], [1.67, 0.915, 8.364], [10.326, 1.927, 5.877], [8.086, 10.448, 7.993], [2.254, 4.573, 10.055], [5.518, 7.915, 12.176], [9.213, 10.356, 20.887], [1.068, 6.051, 18.169], [1.047, 5.787, 25.904], [9.989, 8.796, 21.747], [8.052, 7.232, 24.374], [4.694, 6.29, 18.397], [6.552, 10.418, 20.692], [1.059, 6.193, 20.202], [2.786, 7.614, 20.13], [1.044, 4.792, 21.747], [6.295, 3.396, 23.898], [9.826, 3.711, 21.743], [1.041, 3.344, 25.842], [5.548, 7.922, 16.222], [2.796, 4.639, 25.481], [1.073, 7.386, 22.222], [6.297, 4.646, 25.485], [6.129, 7.688, 20.317], [4.55, 11.038, 25.901], [2.763, 3.561, 21.72], [9.794, 8.639, 23.883], [2.736, 8.688, 21.838], [9.582, 2.623, 20.023], [8.046, 7.76, 22.098], [8.051, 1.328, 20.334], [4.684, 1.057, 20.452], [6.3, 11.366, 24.088], [8.053, 11.044, 25.899], [6.286, 3.7, 21.781], [2.8, 6.11, 24.089], [8.061, 4.842, 22.019], [6.079, 8.864, 21.856], [9.797, 11.365, 24.077], [7.699, 6.737, 18.46], [2.795, 3.389, 23.893], [8.009, 2.238, 22.186], [4.55, 1.981, 24.379], [9.8, 9.893, 25.467], [1.048, 1.978, 24.366], [9.789, 3.393, 23.887], [1.227, 9.877, 21.589], [6.334, 5.121, 20.254], [9.677, 5.193, 20.1], [8.048, 3.351, 25.85], [4.55, 7.228, 24.377], [4.837, 2.001, 13.958], [2.802, 9.891, 25.471], [6.31, 8.644, 23.892], [2.804, 8.638, 23.888], [2.802, 11.362, 24.08], [4.544, 5.79, 25.909], [4.524, 4.74, 21.967], [4.291, 9.982, 21.728], [1.05, 8.596, 25.836], [4.614, 2.211, 22.264], [4.553, 6.18, 20.445], [7.98, 6.336, 20.466], [8.06, 8.6, 25.849], [6.299, 6.117, 24.095], [1.034, 2.344, 22.204], [8.048, 1.985, 24.372], [1.049, 7.224, 24.37], [6.226, 6.185, 16.944], [4.543, 3.346, 25.854], [2.856, 5.007, 20.112], [4.555, 8.597, 25.847], [8.049, 5.794, 25.906], [9.799, 6.111, 24.085], [4.522, 7.449, 22.252], [6.305, 9.894, 25.477], [9.796, 4.64, 25.477], [1.051, 11.038, 25.892], [9.637, 4.037, 17.753], [9.75, 1.388, 16.082], [4.798, 4.336, 12.526], [6.235, 2.415, 20.112], [9.989, 7.719, 20.059], [3.115, 2.331, 20.121], [5.753, 10.13, 14.62], [1.042, 10.12, 17.058], [7.989, 5.508, 16.104], [8.319, 0.774, 18.278], [3.095, 8.302, 17.676], [4.242, 10.435, 18.856], [6.493, 9.257, 18.321], [9.602, 10.296, 13.63], [1.01, 11.417, 19.665], [2.504, 3.204, 13.375], [9.689, 7.627, 17.209], [6.897, 3.538, 14.71], [0.228, 3.305, 10.974], [2.863, 6.059, 12.086], [3.398, 3.934, 17.791], [10.418, 2.414, 13.36], [5.269, 4.654, 16.189], [6.803, 5.717, 11.256]]}, "run_times": ["melt and quench of 2 cells with the learned potential PET-MAD, 64 runs (168 atoms): 2,013 to 5,289 s each on 4 vCPUs (AMD EPYC, Intel Xeon).", "r²SCAN relaxation, 127 runs (168 atoms): 137 to 1,746 s each on 16 vCPUs (AMD EPYC, Intel Xeon).", "HSE06 single point, 4 runs (168 atoms): 495 to 1,125 s each on 16 vCPUs (AMD EPYC, Intel Xeon).", "r²SCAN relaxation (168 atoms): 643 s on 16 vCPUs (AMD EPYC)."]}